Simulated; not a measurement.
{"formula": "TiTeSe", "space_group": "C2/m", "property": "relaxed structure and formation energy", "method": {"name": "r²SCAN+rVV10", "program": "dft", "known_error": "On layered crystals in our tests, it missed measured formation enthalpies by 0.08 eV per atom and volumes by 1.9% on average. Its competing phases and elements may have used any of our builds. Put on one zero, their energies agreed within 0.13 meV per atom in nine of ten, but about one magnetic run in fifty ended in another state."}, "notes": ["A learned potential took the relaxation's first steps, and DFT finished it. No distortion of lower symmetry was looked for, except any that an order of spins or orbitals brings, so the crystal may be unstable against one.", "The values with spin–orbit coupling rest on a further run, with no atom moved. All the others leave it out.", "The hull is built from a list of measured and predicted phases of these elements, in the same method. Most of those were relaxed by a learned potential and then loosely by DFT, which in a few left the potential's cell as it was.", "In our tests the cohesive energies of 22 transition metals missed by 0.4 eV per atom on average, and a compound carries its elements' errors in proportion.", "The states at the Fermi level are averaged over about 0.1 eV.", "The formation energy is relative to ω-Ti (lower in r²SCAN+rVV10 than its usual form), trigonal Te and trigonal Se."], "values": {"formation_energy_eV_per_atom": -1.071, "energy_above_hull_meV_per_atom": 0, "cohesive_energy_eV_per_atom": 4.45, "band_gap_eV": 0.0, "states_at_fermi_level_per_eV_per_atom": 0.26, "unenhanced_sommerfeld_coefficient_mJ_per_K2_per_mol_of_atoms": 0.62, "density_g_per_cm3": 5.67, "volume_Å3_per_atom": 24.83, "magnetic_order": "none", "formation_energy_with_spin_orbit_eV_per_atom": -1.07, "band_gap_with_spin_orbit_eV": 0.0, "states_at_fermi_level_with_spin_orbit_per_eV_per_atom": 0.27, "dimensions_of_bonding": 2, "is_polar": false, "nearest_neighbours_Å": {"Ti–Se": 2.53, "Ti–Te": 2.78}, "neighbours": {"Ti": "3 Se (2 at 2.53 and 1 at 2.54 Å) and 3 Te (2 at 2.78 and 1 at 2.79 Å) [TiSe₃Te₃ octahedron, angles 82 to 93°]", "Te": "3 Ti (2 at 2.78 and 1 at 2.79 Å)", "Se": "3 Ti (2 at 2.53 and 1 at 2.54 Å)"}, "shortest_distances_of_other_pairs_Å": {"Ti–Ti": 3.5}, "lowest_mixture_of_other_formulas": [{"formula": "Ti3Te4Se2", "space_group": "P3m1", "share_of_atoms": 0.75, "formation_energy_eV_per_atom": -0.99, "structure_is_by_analogy": true}, {"formula": "TiSe2", "space_group": "P-3m1", "share_of_atoms": 0.25, "formation_energy_eV_per_atom": -1.304, "structure_is_from": "the Materials Project"}], "energy_above_that_mixture_meV_per_atom": -3}, "measured": ["Measured on TiSeTe (CdI2 type, P-3m1): density 5.79 g/cm³ (X-ray diffraction)."], "structure": {"cell": {"a": 14.192, "b": 3.644, "c": 6.364, "beta": 115.11}, "sites": [["Ti", "4i", 0.2501, 0, 0.2351], ["Te", "4i", 0.3849, 0, 0.7065], ["Se", "4i", 0.1342, 0, 0.803]], "relaxed_in": "r²SCAN+rVV10", "before_relaxation": {"source": "a calculated one from the Alexandria database", "space_group": "C2/m", "cell": {"a": 14.796, "b": 3.639, "c": 6.354, "beta": 114.34}, "sites": [["Ti", "4i", 0.2503, 0, 0.2355], ["Te", "4i", 0.3808, 0, 0.7045], ["Se", "4i", 0.1375, 0, 0.8044]]}}, "notes_on_the_results": {"notes": ["Through its 3 Te and 3 Se, Ti shares edges with 6 Ti.", "The strongest bonds, judged by their lengths, form layers, and the shortest contact between those is Te–Te at 3.78 Å.", "Another structure of this formula, one from the Materials Project in space group P3m1, lies 4 meV per atom below the crystal, which counts as a tie, and has nearly the same volume.", "No lower state came from starting with parallel spins.", "It has no gap, as the valence and conduction bands overlap, by at least 0.55 eV.", "With spin–orbit coupling it has no gap, as the valence and conduction bands overlap by at least 0.55 eV. Without it there is none, as they overlap by at least 0.55 eV. The two overlaps come from different k-points, so a change in them needn't all be the coupling's."]}, "run_times": {"relaxation_and_ground_state": ["The learned potential PET-MAD, first guess at the structure, which DFT may not use (6 atoms): 11 s on 4 vCPUs (Intel Xeon).", "r²SCAN+rVV10 single point, 2 runs (6 atoms): 10 s (60 k-points, spin-polarised) and 14 s (240 k-points, light settings) on 4 vCPUs.", "r²SCAN+rVV10 single point, 2 runs (6 atoms, 240 k-points, spin-polarised, light settings): 8 to 9 s each on 16 vCPUs (AMD EPYC).", "r²SCAN+rVV10 relaxation, 2 runs (6 atoms): 13 s (240 k-points, 7 steps) and 23 s (648 k-points, 6 steps) on 16 vCPUs (AMD EPYC).", "r²SCAN+rVV10 single point with band energies, 2 runs (6 atoms, 288 k-points): 11 s (bands at 414 k-points) and 20 s (bands at 1,334 k-points) on 16 vCPUs (AMD EPYC).", "r²SCAN+rVV10 single point with band energies, 2 runs (6 atoms, 288 k-points): 15 s (bands at 15 k-points) and 16 s (bands at 57 k-points) on 4 vCPUs (AMD EPYC).", "r²SCAN+rVV10 single point with density of states (6 atoms, 135 k-points, 1,080-point k-mesh for the density of states): 9 s on 16 vCPUs (AMD EPYC).", "r²SCAN+rVV10+SOC single point with density of states (6 atoms, 135 k-points, 1,080-point k-mesh for the density of states): 23 s on 16 vCPUs (AMD EPYC).", "r²SCAN+rVV10+SOC single point with band energies (6 atoms, 135 k-points, bands at 12 k-points): 9 s on 16 vCPUs (AMD EPYC).", "Together these used 38 vCPU-minutes."]}}